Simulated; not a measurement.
{"formula": "UPCl10", "space_group": "P-1", "property": "magnetic ground state among collinear orders", "method": {"name": "r²SCAN+rVV10", "program": "dft", "known_error": "On compounds of Ce, Yb and the actinides in our tests, it told rightly whether a magnet has a net moment or is an antiferromagnet in 29 of 41, and gave moments to 30 of 43 that have no magnetic order. Its competing phases and elements may have used any of our builds. Put on one zero, their energies agreed within 0.13 meV per atom in nine of ten, but about one magnetic run in fifty ended in another state."}, "notes": ["The moments are spins alone, and a site's is that within a sphere whose radius is about 0.4 of its atom's shortest bond.", "A label such as U1 counts that element's sites, in the structure's order.", "The values with spin–orbit coupling rest on a further run, with no atom moved and the spins started along c. All the others leave it out. A small change in an actinide's spin doesn't show that the coupling matters little.", "A partly filled 5f shell has several states in r²SCAN, and a calculation can end in one that is up to 0.1 eV per atom above the lowest, with another gap and another ranking of the magnetic orders. In our tests against measurement, r²SCAN bound uranium's fluorides and chlorides too strongly, by 0.06 to 0.24 eV per atom, and most at its highest valences.", "The moments on uranium are the spins alone, without the orbital moment, which opposes the spin and is usually as large or larger. The real moments on uranium, and their order, may be quite different, or they may vanish.", "r²SCAN puts the filled 5f levels of uranium too high and the empty ones too low, so the real gap may be much wider than r²SCAN's, as it was by 1.5 to 2 eV in our tests of three dioxides.", "With spin–orbit coupling a gap in r²SCAN+rVV10 is usually too narrow, so it needn't be nearer the real one than the gap without."], "caution": "Some of these results are doubtful; see the notes after them.", "structure": {"cell": {"a": 6.946, "b": 7.313, "c": 13.542, "alpha": 90.06, "beta": 92.1, "gamma": 105.7}, "sites": [["U", "1a", 0, 0, 0], ["U", "1b", 0, 0, 0.5], ["P", "2i", 0.3754, 0.5882, 0.2601], ["Cl", "2i", 0.1239, 0.2968, 0.6071], ["Cl", "2i", 0.1034, 0.0044, 0.1798], ["Cl", "2i", 0.1154, 0.5223, 0.1906], ["Cl", "2i", 0.1391, 0.8069, 0.6246], ["Cl", "2i", 0.2496, 0.319, 0.9777], ["Cl", "2i", 0.2595, 0.8299, 0.9539], ["Cl", "2i", 0.3321, 0.0843, 0.4186], ["Cl", "2i", 0.3382, 0.5816, 0.402], ["Cl", "2i", 0.4723, 0.1597, 0.778], ["Cl", "2i", 0.4799, 0.5946, 0.7762]], "relaxed_in": "r²SCAN+rVV10", "starting_structure": "a calculated one from the Materials Project"}, "values": {"magnetic_order": "ferromagnetic", "kind_of_order_is_decided_in_this_method": false, "net_moment_μB_per_formula_unit": 1.0, "magnetisation_T": 0.035, "site_moments_μB": {"U1": 1.08, "U2": 1.08, "Cl1": -0.03, "Cl2": -0.04, "Cl4": -0.04, "Cl5": -0.04, "Cl6": -0.03, "Cl7": -0.04}, "with_spin_orbit": {"sizes_of_spin_moments_μB": {"U": 0.99}, "net_spin_moment_μB_per_formula_unit": 0.93}, "without_it_on_the_same_k_points": {"sizes_of_spin_moments_μB": {"U": 1.08}, "net_spin_moment_μB_per_formula_unit": 1.0}, "list_of_orders": [{"order": "spins opposed in none of the U1–U2 pairs at 6.77 Å, none of the U1–U1 pairs at 6.95 Å and all at 7.31 Å", "energy_meV_per_magnetic_atom": -0.2}, {"order": "spins opposed in none of the U1–U2 pairs at 6.77 Å, all of the U1–U1 pairs at 6.95 Å and all at 7.31 Å", "energy_meV_per_magnetic_atom": -0.2}, {"order": "spins opposed in half of the U1–U2 pairs at 6.77 Å, none of the U1–U1 pairs at 6.95 Å and all at 7.31 Å", "energy_meV_per_magnetic_atom": -0.1}, {"order": "spins opposed in all of the U1–U2 pairs at 6.77 Å, none of the U1–U1 pairs at 6.95 Å and all at 7.31 Å", "energy_meV_per_magnetic_atom": 0.0}, {"order": "parallel spins", "energy_meV_per_magnetic_atom": 0}]}, "ground_state": {"method": "r²SCAN+rVV10", "program": "dft", "energy_above_hull_meV_per_atom": 0}, "notes_on_the_results": {"notes": ["By their coarse meshes of k-points, the list's energies can be several meV off.", "The lowest orders that were compared lie within 1 meV per magnetic atom of each other, so in this method the crystal would order only below about 10 K, if at all, unless other pairs of spins couple more strongly.", "The magnetic order is undecided, since the lowest states are too close to rank with confidence. One of them has opposed spins and no net moment, and the values are for another.", "No state is clearly lower than this one, of those found from 13 collinear starts. The list's distances and energies, per U, are from rougher runs with fewer k-points, on the structure relaxed from parallel spins. With the full k-points, and relaxed only where that promised a gain, the best other state lies 0.2 meV per U lower. That is so slight that parallel spins are shown by convention. The gap depends on the order: in r²SCAN+rVV10 and on the same k-points, another state, with opposed spins and no net moment, has a gap that is 0.07 eV wider. The list leaves out further states, from −0.1 up."]}}